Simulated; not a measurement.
{"formula": "VCo7", "space_group": "Fm-3m", "property": "magnetic ground state among collinear orders", "method": {"name": "r²SCAN", "program": "dft", "known_error": "On metals of V to Ni other than oxides and halides in our tests, it told rightly whether a magnet has a net moment or is an antiferromagnet in 82 of 96, made strong magnets' net moments 14% too large on average, and gave moments to 13 of 22 that have no magnetic order. Its competing phases and elements may have used any of our builds. Put on one zero, their energies agreed within 0.13 meV per atom in nine of ten, but about one magnetic run in fifty ended in another state."}, "notes": ["The moments are spins alone, and a site's is that within a sphere whose radius is about 0.4 of its atom's shortest bond.", "A label such as Co1 counts that element's sites, in the structure's order.", "Moments that are too large can reverse the polarisation's sign, as they do in iron.", "r²SCAN puts the magnetic metals Cr, Fe and Co too low in energy beside many of their compounds, so one that has been made can seem unstable, most of all where that element is among its competing phases.", "In our tests r²SCAN made most magnetic metals' net moments too large, a few by over half. A weak moment can be several times too large, and even a large one may not be real."], "caution": "Some of these results are doubtful; see the notes after them.", "values": {"magnetic_order": "ferrimagnetic", "kind_of_order_is_decided_in_this_method": true, "net_moment_μB_per_formula_unit": 9.74, "magnetisation_T": 1.29, "site_moments_μB": {"V": -1.41, "Co1": 2.07, "Co2": 1.67}, "spin_polarisation_at_fermi_level_percent": -76, "list_of_orders": [{"order": "the ground state's order (spins opposed in all of the Co2–V pairs at 2.50 Å, none of the Co1–Co2 pairs at 2.50 Å and all of the Co1–V pairs at 3.53 Å)", "energy_meV_per_magnetic_atom": 0}, {"order": "spins opposed in 2/3 of the Co2–V pairs at 2.50 Å, 1/3 of the Co1–Co2 pairs at 2.50 Å and all of the Co1–V pairs at 3.53 Å (0.6 μB on V)", "energy_meV_per_magnetic_atom": 145}, {"order": "parallel spins on Co1 and Co2 with V opposed (0.6 μB on V and 0.2 to 2.0 μB on Co)", "energy_meV_per_magnetic_atom": 163}]}, "structure": {"cell": {"a": 7.064}, "sites": [["V", "4a", 0, 0, 0], ["Co", "4b", 0.5, 0.5, 0.5], ["Co", "24d", 0, 0.25, 0.25]], "relaxed_in": "r²SCAN", "starting_structure": "a calculated one from the Alexandria database"}, "ground_state": {"method": "r²SCAN", "program": "dft", "energy_above_hull_meV_per_atom": 61}, "notes_on_the_results": {"notes": ["By their coarse meshes of k-points, the list's energies can be several meV off.", "The polarisation is averaged over about 0.1 eV, and is negative since it favours the minority spin.", "Spins are opposed in all of the Co2–V pairs at 2.50 Å and in all of the Co1–V pairs at 3.53 Å.", "This is the lowest state found from 21 collinear starts. The list's distances and energies, per V or Co atom, are from rougher runs with fewer k-points, on the structure relaxed from parallel spins. Some spins of a parallel start turned over by themselves, so there is no relaxed parallel state to compare with. The list leaves out further states, from +169 up."]}}